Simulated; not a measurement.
{"formula": "TiCoSb", "space_group": "F-43m", "property": "relaxed structure and ground state", "method": {"name": "r²SCAN+D3", "program": "dft", "in_general": "The crystal is relaxed with density functional theory in a plane-wave PAW code, using r²SCAN+D3, with spin. That is r²SCAN, a meta-GGA functional, with the D3(BJ) correction for dispersion forces. DFT starts from a learned potential's guess (PET-MAD or PET-OMat) where that lies near the starting structure, and from the starting structure too where the guess goes far. A few collinear magnetic orders are tried wherever a moment survives, and the relaxation keeps the starting symmetry unless such an order lowers it. All this is at 0 K, for perfectly ordered crystals, without zero-point energy, spin–orbit coupling or a Hubbard U. D3 adds an attraction between pairs of atoms, whose strength goes by their elements and their numbers of neighbours. It is used with Becke–Johnson damping and without its three-body term. D4 has one, but its pair terms differ too, since they depend on charges and have other fitted numbers. In the binding between layers, chains or molecules, that difference outweighed the triples in about half of 38 crystals that we compared. For some elements the pairs' strength can change abruptly with the number of neighbours, which put steps of up to 75 meV per atom in the energies of their measured crystals as we scaled the cells. Such steps turned up with Cr, Mn, Fe, Co, Ni, Ge, Mo, Tc, Ru, Pd, In, Sn, W, Re, Tl and Pb, though seldom with some of them.", "caveats": ["r²SCAN puts the magnetic metals Cr, Fe and Co too low in energy beside many of their compounds, so one that has been made can seem unstable, most of all where that element is among its competing phases. In our tests, the formation energies of CoSb, Co₂P, Zr₂Co, HfCo₂, FeGe, FeSi and Cr₃Si lay about 0.1 to 0.2 eV per atom above measured ones, but those of Pt's alloys with Cr or Fe (CrPt₃, FePt, FePt₃ and Fe₃Pt) lay about as far below."]}, "notes": ["r²SCAN puts the magnetic metals Cr, Fe and Co too low in energy beside many of their compounds, so one that has been made can seem unstable, most of all where that element is among its competing phases. In our tests, the formation energies of CoSb, Co₂P, Zr₂Co, HfCo₂, FeGe, FeSi and Cr₃Si lay about 0.1 to 0.2 eV per atom above measured ones, but those of Pt's alloys with Cr or Fe (CrPt₃, FePt, FePt₃ and Fe₃Pt) lay about as far below.", "The dispersion term of r²SCAN+D3 can change abruptly with an atom's number of neighbours. As we scaled measured crystals' cells, this put steps of up to 15 meV per atom in the energies of some with Co. We didn't check this crystal or its elements' references for such a step. One could make its cell and energy wrong."], "structure": {"cell": {"a": 5.821}, "sites": [["Ti", "4a", 0, 0, 0], ["Co", "4c", 0.25, 0.25, 0.25], ["Sb", "4b", 0.5, 0.5, 0.5]], "relaxed_in": "r²SCAN+D3", "starting_structure": "a calculated one from the Materials Project", "before_relaxation": {"space_group": "F-43m", "cell": {"a": 5.857}, "sites": [["Ti", "4a", 0, 0, 0], ["Co", "4c", 0.25, 0.25, 0.25], ["Sb", "4b", 0.5, 0.5, 0.5]]}}, "values": {"volume_Å3_per_atom": 16.44, "density_g_per_cm3": 7.7, "formation_energy_eV_per_atom": -0.686, "band_gap_eV": 1.22, "least_direct_gap_eV": 1.97, "magnetic_order": "none"}, "notes_on_the_results": {"notes": ["Relaxed TiCoSb: space group F-43m, 3 atoms in the primitive cell, 16.44 Å³ per atom, 7.70 g/cm³", "Neighbours: Ti has 4 Co at 2.52 Å and 6 Sb at 2.91 Å. Co has 4 Sb at 2.52 Å and 4 Ti at 2.52 Å. Sb has 4 Co at 2.52 Å and 6 Ti at 2.91 Å.", "Formation energy: −0.686 eV per atom, from ω-Ti (space group P6/mmm; r²SCAN+D3 puts this form 22 meV per atom lower than hcp Ti), ferromagnetic fcc Co (space group Fm-3m; r²SCAN+D3 puts this form 24 meV per atom lower than hcp Co) and rhombohedral Sb (space group R-3m).", "Magnetism: no moments survive from a start with parallel spins.", "Band gap (r²SCAN+D3): 1.22 eV, indirect, from Γ to X. The least direct gap is 1.97 eV, at a point near k = (0.21, 0.21, 0). Here k is in the reciprocal axes of the conventional cell."]}, "run_times": {"this_calculation": ["r²SCAN+D3 single point, 2 runs (3 atoms): 4 s (9×9×9 k-mesh) and 5 s (6×6×6 k-mesh, spin-polarised) on 4 vCPUs (AMD EPYC).", "r²SCAN+D3 relaxation (3 atoms, 6×6×6 k-mesh, 4 steps): 4 s on 4 vCPUs (AMD EPYC).", "r²SCAN+D3 single point with band energies, 2 runs (3 atoms, 6×6×6 k-mesh): 4 s (bands at 46 k-points) and 4 s (bands at 15 k-points) on 4 vCPUs (AMD EPYC).", "s-dftd3, D3 dispersion energies at several volumes (3 atoms): 1 s on 4 vCPUs (AMD EPYC).", "Together these used 88 vCPU-seconds."]}}